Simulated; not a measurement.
{"formula": "Sr2Ca6IrAg", "space_group": "Fm-3m", "property": "Bader charges", "method": {"name": "r²SCAN, with Bader's analysis of the density", "program": "our DFT code", "known_error": "In our tests on over 100 crystals, our DFT code's and VASP's mean charges of an element differed by 0.01 e in the median, and by about 0.3 e at most, in perchlorates, where our DFT code's match a calculation with all the electrons."}, "notes": ["A Bader charge is not an oxidation state: in a salt it's usually smaller, and in an alloy it also counts how the atoms share the space.", "Our own script averages the atoms' charges, and gives any maximum of the density on a bond between two like atoms of a non-metal or metalloid to those atoms.", "Electrons between the atoms, as in an electride, count as an atom's unless the density has a maximum there.", "The values leave out spin–orbit coupling."], "structure": {"cell": {"a": 11.596}, "sites": [["Sr", "8c", 0.25, 0.25, 0.25], ["Ca", "24e", 0.239, 0, 0], ["Ir", "4a", 0, 0, 0], ["Ag", "4b", 0.5, 0.5, 0.5]], "relaxed_in": "r²SCAN", "starting_structure": "a calculated one from the Alexandria database"}, "values": {"mean_charges_e": {"Sr": 0.64, "Ca": 1.01, "Ir": -4.45, "Ag": -2.89}, "mean_basin_volumes_Å3": {"Sr": 41.6, "Ca": 24.4, "Ir": 87.0, "Ag": 73.0}}, "ground_state": {"method": "r²SCAN", "program": "our DFT code", "energy_above_hull_meV_per_atom": 39, "magnetic_order": "none"}, "run_times": {"this_property": ["Our DFT code, r²SCAN single point with Bader charges (10 atoms, 6×6×6 k-mesh): 24 s on 4 vCPUs (AMD EPYC)."]}}